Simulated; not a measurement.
{"film": "amorphous In–Ga–Zn oxide (In:Ga:Zn = 1:4:1)", "defect": "one H in an oxygen vacancy", "method": "Plane-wave PAW DFT in VASP 6.6.1, with the potentials In_d, Ga_d_GW, Zn, O and H, at 450 eV, in a periodic amorphous cell of about 72 metal atoms, made self-consistent at the one k-point (¼, ¼, ¼). Each run begins with a rough one in PBEsol, which in a charged cell gives a BRMIX warning, as it starts from neutral atoms. Every run is a single point at a structure that r²SCAN relaxed in our DFT code, in a cell that a learned potential had quenched. A defect's structure is a minimum from a search about one site. It needn't be the lowest there, nor its charge the stable one. The cell has one defect for about 100 O, and a uniform background cancels any charge. Its O are matched to the perfect film's by the least movement, which also names any vacant site, and a distance from the defect is from the nearest of that site and its H. r²SCAN and LAK are meta-GGAs, and HSE06 is a screened hybrid. A hyperfine coupling, as ESR or ENDOR sees it, is between the cell's one unpaired electron and a nucleus, with the atoms at rest, scalar relativity and no spin–orbit coupling. It has an isotropic (Fermi contact) part and a dipolar one, and its principal values include both. The core's polarisation is included for O, and left out for the metals. The nuclear g-factors are 5.586 for ¹H, −0.758 for ¹⁷O, 1.231 for ¹¹⁵In, 1.344 for ⁶⁹Ga and 0.350 for ⁶⁷Zn, from PySCF's table. An atom's spin is that within its own sphere, so the atoms' spins add up to less than one, and H's small sphere holds only about 37% of a neutral H atom's. The spread is the share of the atoms over which the spin lies, by the participation ratio of their spins' sizes. The pattern's standard deviation is that in field of all the ESR lines together, resolved splittings included, from the couplings of all the cell's In, Ga and H, taken as those isotopes, over all directions, at a g of 2 and in a much greater field. It isn't one line's width, and where one nucleus gives most of it, ESR may see separate lines. In, Ga and Zn count as bonded to O within 2.65, 2.35 and 2.5 Å, and to H within 2.45, 2.2 and 2.25, and H to O within 1.3.", "film's_making": "The film is modelled by 8 cubic, periodic and stoichiometric cells of 174 atoms, with no surface and no hydrogen of their own. A learned potential cooled each from a melt, at 10 K/ps from 1,900 to 700 K, at no pressure. r²SCAN relaxed the cells to zero pressure, though a cube keeps a shear stress of about 1 GPa, and aged them: it put a vacancy (neutral, and +2) or a proton at each O, or a hydride beside each metal atom, relaxed, undid that and relaxed again, and kept any form that was over 0.04 eV lower with no O–O or metal–metal bond. A wider search can still find lower ones. A sputtered or ALD film isn't made so, and its structure may differ.", "known_errors": "Such a form is almost never the stable one, and many sites have none. Of about 2,100, 99% lay over the mean of the two neighbouring charges in HSE06, and a neutral H atom by 1.7 to 3.2 eV. In eight small radicals in r²SCAN, each element's largest principal values were on average within 3% of those of PySCF with all electrons. In another, whose spin lies in a p orbital of O, r²SCAN's isotropic part there was 50% too large, and HSE06's 4%. At a Zn with spin in its d shell, the core's term that is left out can exceed the isotropic coupling. In six defects' cells in r²SCAN, four k-points moved the largest isotropic coupling by at most 3%, though in three the gap closed, so a larger cell, which wasn't tried, might not hold the electron so. LAK's and HSE06's values are at r²SCAN's structure, and would differ at their own. No second code has repeated a film.", "lab_check": "Against the largest principal values at ten nuclei, of interstitial Zn in ZnSe, H in CaF₂, muonium in MgO and the radicals ZnH, GaO and InO, HSE06's median miss was 5%, with eight within 30%, which passes our bars of 15% and three quarters. r²SCAN's was 5%, and LAK's 6%. But the only Ga and In among them, in GaO and InO, were 46 and 68% too small in HSE06, 30 and 44% in r²SCAN, and 10 and 12% in LAK. We found no measured coupling of a vacancy, or in a film.", "series": "Hyperfine couplings: single H atoms in oxygen vacancies in amorphous In–Ga–Zn oxide (In:Ga:Zn = 1:4:1)", "cell": {"name": "cell 2, site 112", "atoms_with_no_defect": "In12 Ga48 Zn12 O102", "side_Å": 12.82, "film's_density_g/cm³": 5.53}, "charge": "0", "hydrogen_is": "H on metal", "metals_about_the_vacant_site_in_the_perfect_film": "Ga3", "atoms_within_4_Å_of_the_defect_or_described_below,_by_their_numbers_in_this_cell,_xyz_in_Å": "the vacant site: 0.11 -0.62 -0.34; H 173: 0.00 0.00 0.00; Ga 22: -0.55 -1.14 1.20; Ga 19: 0.92 0.98 -1.21; O 86: -0.67 -2.30 -0.44; Ga 53: -1.17 -1.47 -1.99; O 98: -0.68 0.32 -2.33; Zn 61: -0.02 1.82 1.50; O 151: 0.45 0.03 2.40; O 120: 2.44 0.34 -0.03; O 128: 0.51 2.55 -0.31; O 94: -1.98 1.75 1.01; In 7: 1.20 -3.34 -0.18; O 125: -2.35 -0.98 1.55; Ga 38: 3.10 -1.29 -0.63; O 123: -2.97 -0.65 -1.02; O 104: 2.44 -1.68 -2.27; Zn 62: 2.49 0.07 2.05; O 145: -0.23 -2.86 2.04; Ga 25: -3.14 1.15 -0.24; O 164: 0.03 -2.18 -3.36; O 122: 1.77 1.17 -2.84; O 124: 2.65 -1.91 2.03; Zn 64: 0.47 -0.14 -4.03; Ga 12: -3.43 -2.01 0.29; O 133: 1.81 2.78 2.01; O 111: -2.71 2.31 -1.73; Ga 23: -2.09 1.29 -3.15; In 4: 6.38 -0.40 0.11; In 2: 1.68 6.39 -2.55", "about_this_form": ["This form is a minimum in r²SCAN, but not in HSE06. Relaxing it in HSE06 in our DFT code led to another structure, with a move of 0.8 Å and a formation energy about 0.3 eV lower. All values here, HSE06's included, are at r²SCAN's structure."], "electrons": "one more than O²⁻, OH⁻, H⁻ and H₂ need", "energy_over_the_mean_of_the_two_neighbouring_charges'_forms_in_HSE06_in_dft,_which_is_positive_if_this_form_is_never_the_stable_one_eV": 1.19, "spin's_spread": {"r²SCAN": 0.039, "LAK": 0.037, "HSE06": 0.035}, "atom_with_the_most_spin_in_its_sphere": {"r²SCAN": "In 7", "LAK": "In 7", "HSE06": "In 7"}, "nuclei,_which_are_any_H_and_the_atoms_with_the_most_spin_or_contact_density": [{"nucleus": "¹H of atom 173", "neighbours_(and_how_many_O_each_metal_has)": "Ga at 1.74 Å (4 O), Ga at 1.81 Å (4 O); nearest O at 2.44 and 2.44 Å", "spin_in_s,_p_and_d": {"r²SCAN": "0.003 0.000 0.000", "LAK": "0.002 0.000 0.000", "HSE06": "0.003 0.000 0.000"}, "isotropic_coupling_MHz": {"r²SCAN": 11.4, "LAK": 9.5, "HSE06": 9.9}, "principal_values_MHz": {"r²SCAN": [9.7, 10.5, 14.1], "LAK": [7.7, 8.5, 12.3], "HSE06": [8.1, 8.9, 12.9]}}, {"nucleus": "¹¹⁵In of atom 7", "neighbours": "O at 2.03, 2.16 and 2.25 Å; nearest metal Ga at 2.83 Å", "from_the_defect_Å": 2.94, "in_the_perfect_film": "O at 2.08, 2.08, 2.11, 2.14 and 2.20 Å; nearest metal Ga at 2.96 Å", "moved_from_there_Å": 2.32, "spin_in_s,_p_and_d": {"r²SCAN": "0.156 0.078 0.003", "LAK": "0.166 0.087 0.000", "HSE06": "0.184 0.079 0.005"}, "isotropic_coupling_MHz": {"r²SCAN": 5017, "LAK": 5092, "HSE06": 5268}, "principal_values_MHz": {"r²SCAN": [4935, 4939, 5176], "LAK": [5003, 5006, 5269], "HSE06": [5181, 5183, 5440]}}, {"nucleus": "¹⁷O of atom 104", "neighbours_(and_how_many_O_each_metal_has)": "Ga at 1.81 Å (3 O), Zn at 2.00 Å (5 O), Ga at 2.06 Å (5 O)", "from_the_defect_Å": 3.2, "in_the_perfect_film": "Ga at 1.84 Å (5 O), Ga at 1.84 Å (4 O), Zn at 1.99 Å (4 O)", "moved_from_there_Å": 0.46, "spin_in_s,_p_and_d": {"r²SCAN": "0.006 0.094 0.000", "LAK": "0.007 0.097 0.000", "HSE06": "0.007 0.091 0.000"}, "isotropic_coupling_MHz": {"r²SCAN": -56.2, "LAK": -60.5, "HSE06": -52.6}, "principal_values_MHz": {"r²SCAN": [-37.5, -37.7, -93.4], "LAK": [-42.5, -42.9, -96.2], "HSE06": [-34.1, -34.5, -89.1]}}, {"nucleus": "¹⁷O of atom 124", "neighbours_(and_how_many_O_each_metal_has)": "Zn at 1.98 Å (4 O), In at 2.08 Å (5 O), In at 2.14 Å (6 O)", "from_the_defect_Å": 3.71, "in_the_perfect_film": "Zn at 2.03 Å (5 O), In at 2.11 Å (5 O), Ga at 2.15 Å (5 O), In at 2.21 Å (6 O)", "moved_from_there_Å": 0.23, "spin_in_s,_p_and_d": {"r²SCAN": "0.007 0.076 0.000", "LAK": "0.007 0.078 0.000", "HSE06": "0.007 0.072 0.000"}, "isotropic_coupling_MHz": {"r²SCAN": -61.3, "LAK": -65.8, "HSE06": -59.9}, "principal_values_MHz": {"r²SCAN": [-46.6, -46.7, -90.7], "LAK": [-51.6, -51.7, -94.1], "HSE06": [-45.5, -45.7, -88.5]}}, {"nucleus": "⁶⁹Ga of atom 38", "neighbours": "O at 1.81, 1.81 and 1.86 Å; nearest metal In at 2.83 Å", "from_the_defect_Å": 3.08, "in_the_perfect_film": "O at 1.83, 1.84, 1.95, 2.09 and 2.15 Å; nearest metal In at 2.82 Å", "moved_from_there_Å": 0.53, "spin_in_s,_p_and_d": {"r²SCAN": "0.014 0.040 0.016", "LAK": "0.013 0.040 0.016", "HSE06": "0.014 0.041 0.016"}, "isotropic_coupling_MHz": {"r²SCAN": 261, "LAK": 233, "HSE06": 239}, "principal_values_MHz": {"r²SCAN": [226, 230, 326], "LAK": [195, 198, 305], "HSE06": [204, 207, 304]}}, {"nucleus": "¹¹⁵In of atom 4", "neighbours": "O at 2.08, 2.10, 2.13, 2.15 and 2.26 Å; nearest metal Ga at 3.10 Å", "from_the_defect_Å": 6.3, "in_the_perfect_film": "O at 2.03, 2.06, 2.11, 2.14 and 2.35 Å; nearest metal Ga at 3.14 Å", "moved_from_there_Å": 0.18, "spin_in_s,_p_and_d": {"r²SCAN": "0.002 0.001 0.000", "LAK": "0.002 0.001 0.000", "HSE06": "0.002 0.001 0.000"}, "isotropic_coupling_MHz": {"r²SCAN": 55.3, "LAK": 46.5, "HSE06": 46.6}, "principal_values_MHz": {"r²SCAN": [53.8, 54.0, 58.1], "LAK": [44.9, 45.2, 49.4], "HSE06": [45.1, 45.3, 49.4]}}, {"nucleus": "¹¹⁵In of atom 2", "neighbours": "O at 2.07, 2.11, 2.16, 2.25 and 2.37 Å; nearest metal Zn at 3.15 Å", "from_the_defect_Å": 6.42, "in_the_perfect_film": "O at 2.07, 2.09, 2.10 and 2.16 Å; nearest metal Zn at 3.30 Å", "moved_from_there_Å": 0.32, "spin_in_s,_p_and_d": {"r²SCAN": "0.002 0.001 0.001", "LAK": "0.001 0.001 0.000", "HSE06": "0.002 0.001 0.000"}, "isotropic_coupling_MHz": {"r²SCAN": 51.6, "LAK": 39.2, "HSE06": 42.4}, "principal_values_MHz": {"r²SCAN": [50.3, 50.3, 54.3], "LAK": [37.8, 37.9, 41.9], "HSE06": [41.0, 41.0, 45.1]}}], "ESR_pattern's_standard_deviation_mT": {"whole": {"r²SCAN": 515.1, "LAK": 522.8, "HSE06": 540.8}, "without_the_nucleus_that_adds_most": {"r²SCAN": 13.7, "LAK": 11.8, "HSE06": 12.1}}, "run_times": ["r²SCAN single point with spin, and hyperfine couplings, in VASP (174 atoms): 1,478 s on 16 vCPUs (Intel Xeon).", "LAK single point with spin, and hyperfine couplings, in VASP (174 atoms): 4,159 s on 16 vCPUs (Intel Xeon).", "HSE06 single point with spin, and hyperfine couplings, in VASP (174 atoms): 5,212 s on 32 vCPUs (Intel Xeon)."]}